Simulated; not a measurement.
{"formula": "Pd3Sn", "space_group": "Pmmn", "property": "electric field gradients and quadrupole couplings", "method": {"name": "r²SCAN", "program": "our DFT code", "known_error": "In our tests on 74 crystals, 83 quadrupole couplings of various elements lay typically 10% from the measured ones, and within 25% four times in five, though small ones can be far off."}, "notes": ["The gradients are for atoms at rest. Vzz is the tensor's principal value of largest size. A coupling is the size of eQVzz/h, for the isotope's tabulated quadrupole moment Q (Stone, IAEA, INDC(NDS)-0833, 2021). A site's number counts its element's sites in the structure's order.", "Spin–orbit coupling is left out, which can move the gradients at and beside Sn. In our tests it moved some heavy elements' by next to nothing, and Bi's in Bi₂Se₃ by over half."], "caution": "Some of these results are doubtful; see the notes after them.", "structure": {"origin_choice": 2, "cell": {"a": 4.627, "b": 5.756, "c": 4.806}, "sites": [["Pd", "2a", 0.25, 0.25, 0.1833], ["Pd", "4e", 0.25, 0.5006, 0.6833], ["Sn", "2b", 0.25, 0.75, 0.1865]], "relaxed_in": "r²SCAN", "starting_structure": "a guess, made by putting other elements into another crystal's structure, and relaxing or resizing it with learned potentials"}, "values": {"sites": {"Pd1": {"Vzz_1e21_V_per_m2": 2.92, "asymmetry": 0.55, "Vzz_axis": "along b (towards a neighbouring Sn)", "isotope": "105Pd", "quadrupole_coupling_size_MHz": 46.7, "highest_NQR_line_MHz": 13.3}, "Pd2": {"Vzz_1e21_V_per_m2": 1.43, "asymmetry": 1.0, "isotope": "105Pd", "quadrupole_coupling_size_MHz": 22.9, "highest_NQR_line_MHz": 6.06}, "Sn": {"Vzz_1e21_V_per_m2": 2.62, "asymmetry": 0.54}}}, "ground_state": {"method": "r²SCAN", "program": "our DFT code", "energy_above_hull_meV_per_atom": 18, "magnetic_order": "none"}, "notes_on_the_results": {"notes": ["By Löwdin's projections, Pd1's d orbitals hold 9.41 electrons, and dxy + dx²−y² − (dxz + dyz)/2 − dz² is +0.03, with z along the axis of Vzz; Pd2's d orbitals hold 9.38 electrons, and dxy + dx²−y² − (dxz + dyz)/2 − dz² is 0.00, with z along the axis of Vzz. These counts move charge from anions to cations, so they compare only between sites with like neighbours, and to about 0.03 electron. A positive imbalance makes Vzz more positive, but uneven p orbitals, which aren't counted, often outweigh it.", "The gradient at Pd1 and Pd2 is what is left of large parts that cancel. In our repeats of gradients over 0.3 × 10²¹ V/m² that passed our other checks, our DFT code's and VASP's sizes differed by over a quarter at 3 of 36 sites of Pd and 12 of 55 of Pt.", "At Sn, a coarser mesh of k-points may change the gradient by up to a quarter, or by 0.04 × 10²¹ V/m² where it is small.", "Where the asymmetry is near 1, Vzz's sign and axis say little.", "The remaining notes are on the crystal's structure and ground state.", "The crystal lies 18 meV per atom above another structure of this formula, a measured one (COD 9004160) in space group Pm-3m."]}, "run_times": {"this_property": ["Our DFT code, r²SCAN single point with electric field gradients, 2 runs (8 atoms): 18 s (1,440 k-points) and 36 s (3,120 k-points) on 16 vCPUs (Intel Xeon).", "Our DFT code, r²SCAN single point (8 atoms, 672 k-points): 59 s on 4 vCPUs (Intel Xeon).", "Together these used 18 vCPU-minutes."]}}